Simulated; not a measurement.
{"material": "Ce(001) on W-ended W₂B(001) (CuAl₂ structure)", "family": "metal films on borides", "design": {"metal": "Ce(001)", "substrate": "W2B(001):W"}, "method": "The DFT code. r²SCAN+rVV10 with PAW at 450 eV, with spin where the film is Fe, Co, Ni or Cr. A film of four planes (six for Ga, Sb and Bi) is strained to share a cell with the ceramic's slab, usually of up to 140 atoms. PET-MAD picks the best of 16 placings, and DFT relaxes the ceramic's upper half and the film's two nearest planes, with the rest of the film rigid. Each material's crystal and surface energy were calculated once beforehand, and aren't among a design's timed runs.", "check_against_measurements": {"summary": "The work of adhesion was compared with published wetting, mostly read at second hand (Samsonov 1973, Passerone 2006 and 2007, and others). Nearly all is of liquid drops, whose works were divided by 0.78, the median ratio of the liquids' measured tensions to the calculated surface energies. On 18 pairs, changes were 1.21 J/m² off, against 1.36 for predicting none. All 18 were calculated to wet fully, though 13 were measured at over 90°, perhaps on oxidised faces. Each value is then twice the metal's surface energy, whatever the substrate. With one disputed pair, Cu on TiB₂, the method is no better than predicting no change. The height is unchecked. Those pairs are all on TiB₂, ZrB₂ and HfB₂, so the other borides are unchecked, as are films of Sb, Bi and compounds.", "properties": {"work of adhesion": {"bar": "missed, with an error in a change of 1.21 J/m² where at most 0.45 was allowed, and 55% of signs right where 80% were needed", "least_change_taken_as_resolved": "1.3 J/m²"}}}, "no_result": "A structure did not settle.", "run_times": ["search of a film's placings with PET-MAD (144 atoms): 113 s on 16 vCPUs (Intel Xeon).", "r²SCAN+rVV10 relaxation of a slab, 13 runs (48 to 144 atoms): 4,803 to 8,396 s each on 16 vCPUs (AMD EPYC, Intel Xeon).", "r²SCAN+rVV10 relaxation of a slab (96 atoms): 160 s on 16 vCPUs (AMD EPYC)."]}